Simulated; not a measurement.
{"formula": "MgB4O7", "space_group": "Cmcm", "property": "electric field gradients and quadrupole couplings", "method": {"name": "r²SCAN", "program": "dft", "known_error": "In our tests on 74 crystals, 83 quadrupole couplings of various elements lay typically 10% from the measured ones, and within 25% four times in five, though small ones can be far off."}, "notes": ["The gradients are for atoms at rest. Vzz is the tensor's principal value of largest size. A coupling is the size of eQVzz/h, for the isotope's tabulated quadrupole moment Q (Stone, IAEA, INDC(NDS)-0833, 2021). A site's number counts its element's sites in the structure's order.", "The remaining notes are on the crystal's structure and ground state.", "The gap in r²SCAN is typically 20 to 30% too narrow, by our tests."], "caution": "Some of these results are doubtful; see the notes after them.", "values": {"sites": {"Mg": {"Vzz_1e21_V_per_m2": 1.08, "asymmetry": 0.34, "isotope": "25Mg", "quadrupole_coupling_size_MHz": 5.21, "highest_NQR_line_MHz": 1.53}, "B1": {"Vzz_1e21_V_per_m2": -0.84, "asymmetry": 0.37, "Vzz_axis": "at 34° to its shortest bond (to O)", "isotope": "11B", "quadrupole_coupling_size_MHz": 0.822, "highest_NQR_line_MHz": 0.42}, "B2": {"Vzz_1e21_V_per_m2": 0.72, "asymmetry": 0.14, "Vzz_axis": "towards a neighbouring O", "isotope": "11B", "quadrupole_coupling_size_MHz": 0.706, "highest_NQR_line_MHz": 0.354}, "O1": {"Vzz_1e21_V_per_m2": 9.0, "asymmetry": 0.94, "isotope": "17O", "quadrupole_coupling_size_MHz": 5.57, "highest_NQR_line_MHz": 1.49}, "O2": {"Vzz_1e21_V_per_m2": -13.0, "asymmetry": 0.12, "isotope": "17O", "quadrupole_coupling_size_MHz": 8.07, "highest_NQR_line_MHz": 2.41}, "O3": {"Vzz_1e21_V_per_m2": 9.88, "asymmetry": 0.94, "isotope": "17O", "quadrupole_coupling_size_MHz": 6.11, "highest_NQR_line_MHz": 1.63}}}, "structure": {"cell": {"a": 10.817, "b": 6.512, "c": 5.138}, "sites": [["Mg", "4c", 0, 0.2305, 0.25], ["B", "8e", 0.2968, 0, 0], ["B", "8g", 0.1174, 0.8045, 0.25], ["O", "4c", 0, 0.9181, 0.25], ["O", "8g", 0.219, 0.9761, 0.25], ["O", "16h", 0.1282, 0.3181, 0.5202]], "relaxed_in": "r²SCAN", "starting_structure": "a calculated one from the Alexandria database"}, "ground_state": {"method": "r²SCAN", "program": "dft", "energy_above_hull_meV_per_atom": 21, "magnetic_order": "none"}, "notes_on_the_results": {"notes": ["By Löwdin's projections, B1's p orbital along the axis of Vzz holds 0.60 electrons, and the two across it 0.57 each on average; B2's p orbital along the axis of Vzz holds 0.57 electrons, and the two across it 0.60 each on average. These counts move charge from anions to cations, so they compare only between sites with like neighbours, and to about 0.03 electron. In our tests an imbalance of under 0.2 electron followed the gradient poorly.", "Where the asymmetry is near 1, Vzz's sign and axis say little.", "The remaining notes are on the crystal's structure and ground state.", "The crystal lies 21 meV per atom above another structure of this formula, one from the Materials Project in space group Pbca."]}, "run_times": {"this_property": ["r²SCAN single point with electric field gradients (24 atoms, 216 k-points): 14 s on 4 vCPUs (AMD EPYC).", "r²SCAN single point (24 atoms, 216 k-points): 18 s on 4 vCPUs (AMD EPYC).", "Together these used 2.1 vCPU-minutes."]}}